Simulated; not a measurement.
{"formula": "Ti3Ir", "space_group": "Pm-3n", "property": "a calculation that gave no result", "of": {"calculation": "a slab", "settings": {"faces": 3, "most_electrons": 2100, "hybrid_electrons": 1200, "states": true, "thickness": 12, "hybrid": false}, "face": "(1 1 1)", "cut": "2 of 2"}, "method": {"name": "a slab, for the crystal as relaxed in r²SCAN", "program": "dft"}, "caution": "The crystal's structure or ground state is in some doubt; see the notes after the results.", "structure": {"cell": {"a": 5.004}, "sites": [["Ti", "6c", 0.25, 0, 0.5], ["Ir", "2a", 0, 0, 0]], "relaxed_in": "r²SCAN", "starting_structure": "a measured one from the Crystallography Open Database"}, "ground_state": {"method": "r²SCAN", "program": "dft", "energy_above_hull_meV_per_atom": 0, "magnetic_order": "ferrimagnetic", "kind_of_order_is_decided_in_this_method": false}, "notes_on_the_results": {"notes": ["The slab of (1 1 1) gave no values. A run needed more time or memory than it was given.", "The remaining notes are on the crystal's structure and ground state.", "The magnetic order is undecided, since the lowest states are too close to rank with confidence. DFT often gives a metal weak moments that the real one lacks, so this one's may not be real."]}, "run_times": {"this_calculation": ["The learned potential PET-OMat, first guess at the structure, which DFT may not use (8 atoms): 7 s on 4 vCPUs (Intel Xeon).", "The learned potential PET-OMat, screening and relaxations of candidate slabs, 4 runs (at most 96 atoms): from 44 s (1 face) to 90 s (8 faces) on 16 vCPUs, summing to 3.8 min.", "r²SCAN relaxation in a fixed cell, 4 runs (spin-polarised, cell with vacuum): from 4.4 min (24 atoms, 48 k-points, 5 steps) to 46 min (48 atoms, 32 k-points, 6 steps) on 16 vCPUs, summing to 1.8 h.", "r²SCAN relaxation in a fixed cell (32 atoms, 36 k-points, spin-polarised, cell with vacuum, 6 steps): 2.2 h on 32 vCPUs (Intel Xeon).", "r²SCAN single point, 10 runs (spin-polarised): from 46 s (8 atoms, 1,573 k-points) to 19 min (32 atoms, 64 k-points, cell with vacuum) on 16 vCPUs, summing to 50 min.", "r²SCAN relaxation in a fixed cell, with its SCF unconverged, 3 runs (spin-polarised, cell with vacuum): from 35 min (32 atoms, 36 k-points) to 1.8 h (64 atoms, 18 k-points) on 16 vCPUs (Intel Xeon), summing to 3.2 h.", "r²SCAN relaxation in a fixed cell, out of memory (64 atoms, 18 k-points, spin-polarised, cell with vacuum): 2 s on 32 vCPUs (AMD EPYC).", "Together these used 163 vCPU-hours."]}}